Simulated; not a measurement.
{"formula": "Sc5Ni2Pt", "space_group": "I4/mcm", "property": "electric field gradients and quadrupole couplings", "method": {"name": "r²SCAN", "program": "our DFT code", "known_error": "These runs use's own PAW data, which differ from the ground state's."}, "notes": ["The gradients are for atoms at rest. Vzz is the tensor's principal value of largest size. A coupling is the size of eQVzz/h, for the isotope's tabulated quadrupole moment Q (Stone, IAEA, INDC(NDS)-0833, 2021). A site's number counts its element's sites in the structure's order.", "Spin–orbit coupling is left out, which can move the gradients at and beside Pt. In our tests it moved some heavy elements' by next to nothing, and Bi's in Bi₂Se₃ by over half.", "We haven't compared a gradient at Pt with measurement, so the known error doesn't cover it."], "caution": "Some of these results are doubtful; see the notes after them.", "structure": {"cell": {"a": 6.59, "c": 13.787}, "sites": [["Sc", "4c", 0, 0, 0], ["Sc", "16l", 0.1738, 0.6738, 0.1456], ["Ni", "8h", 0.3754, 0.8754, 0], ["Pt", "4a", 0, 0, 0.25]], "relaxed_in": "r²SCAN", "starting_structure": "a calculated one from the Alexandria database"}, "values": {"sites": {"Sc1": {"Vzz_1e21_V_per_m2": 2.57, "asymmetry": 0.0, "isotope": "45Sc", "quadrupole_coupling_size_MHz": 13.7, "highest_NQR_line_MHz": 2.93}, "Sc2": {"Vzz_1e21_V_per_m2": 2.08, "asymmetry": 0.04, "isotope": "45Sc", "quadrupole_coupling_size_MHz": 11.1, "highest_NQR_line_MHz": 2.37}, "Ni": {"Vzz_1e21_V_per_m2": 4.87, "asymmetry": 0.55, "isotope": "61Ni", "quadrupole_coupling_size_MHz": 19.1, "highest_NQR_line_MHz": 10.0}, "Pt": {"Vzz_1e21_V_per_m2": -7.1, "asymmetry": 0.0, "Vzz_axis": "along c"}}}, "ground_state": {"method": "r²SCAN", "program": "our DFT code", "energy_above_hull_meV_per_atom": 20, "magnetic_order": "none"}, "notes_on_the_results": {"notes": ["By Löwdin's projections in our DFT code, Pt's d orbitals hold 9.00 electrons, and dxy + dx²−y² − (dxz + dyz)/2 − dz² is 0.00, with z along the axis of Vzz. These counts move charge from anions to cations, so they compare only between sites with like neighbours, and to about 0.03 electron. A positive imbalance makes Vzz more positive, but uneven p orbitals, which aren't counted, often outweigh it.", "The gradient at Pt is what is left of large parts that cancel.", "The gradient at Ni is less sure than the known error says. In our repeats of gradients over 0.3 × 10²¹ V/m² that passed our other checks, our DFT code's and VASP's sizes differed by over a quarter at 17 of 48 sites of Ni, against 4% of the sites of most other elements.", "At Sc1, Sc2 and Ni, a coarser mesh of k-points may change the gradient by up to a quarter, or by 0.04 × 10²¹ V/m² where it is small."]}, "run_times": {"this_property": ["Our DFT code, r²SCAN single point with electric field gradients (16 atoms, 600 k-points): 41 s on 4 vCPUs (Intel Xeon).", "Our DFT code, r²SCAN single point with electric field gradients on a coarser k-mesh as a check (16 atoms, 288 k-points): 99 s on 4 vCPUs (Intel Xeon).", "Our DFT code, r²SCAN single point (16 atoms, 288 k-points): 81 s on 4 vCPUs (Intel Xeon).", "Together these used 15 vCPU-minutes."]}}